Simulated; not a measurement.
{"formula": "ZrNi8Au3", "space_group": "R3m", "property": "Bader charges", "method": {"name": "r²SCAN, with Bader's analysis of the density", "program": "our DFT code", "known_error": "In our tests on over 100 crystals, our DFT code's and VASP's mean charges of an element differed by 0.01 e in the median, and by about 0.3 e at most, in perchlorates, where our DFT code's match a calculation with all the electrons."}, "notes": ["Sites are numbered by element in the order of the structure's list, and are given only where an element's atoms differ by 0.05 e or more.", "A Bader charge is not an oxidation state: in a salt it's usually smaller, and in an alloy it also counts how the atoms share the space.", "Our own script averages the atoms' charges, and gives any maximum of the density on a bond between two like atoms of a non-metal or metalloid to those atoms.", "Electrons between the atoms, as in an electride, count as an atom's unless the density has a maximum there.", "The values leave out spin–orbit coupling.", "The remaining notes are on the crystal's structure and ground state.", "r²SCAN can give a metal moments that are too large, or that the real one lacks, and can choose the wrong order."], "values": {"mean_charges_e": {"Zr": 1.78, "Ni": -0.07, "Au": -0.41}, "charges_of_unlike_sites_e": {"Ni1": 0.1, "Ni2": -0.23, "Ni3": -0.12, "Ni4": -0.02, "Au1": -0.59, "Au2": -0.25, "Au3": -0.39}, "mean_basin_volumes_Å3": {"Zr": 12.3, "Ni": 11.1, "Au": 17.9}}, "structure": {"cell": {"a": 4.789, "c": 23.363}, "sites": [["Zr", "3a", 0, 0, 0], ["Ni", "3a", 0, 0, 0.1871], ["Ni", "3a", 0, 0, 0.6876], ["Ni", "9b", 0.1667, 0.8333, 0.2705], ["Ni", "9b", 0.1663, 0.8337, 0.7706], ["Au", "3a", 0, 0, 0.3746], ["Au", "3a", 0, 0, 0.5005], ["Au", "3a", 0, 0, 0.875]], "relaxed_in": "r²SCAN", "starting_structure": "a calculated one from the Alexandria database"}, "ground_state": {"method": "r²SCAN", "program": "our DFT code", "energy_above_hull_meV_per_atom": 95, "magnetic_order": "ferromagnetic"}, "run_times": {"this_property": ["Our DFT code, r²SCAN single point with Bader charges (12 atoms, 784 k-points, spin-polarised): 2.1 min on 16 vCPUs (Intel Xeon)."]}}